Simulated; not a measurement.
{"material": "amorphous Si₆₀H₂₇N₁₃ at 1.966 g/cm³", "nominal_atomic_percent": {"H": 27.0, "N": 13.0, "Si": 60.0}, "how_its_cells_were_made": "Learned potentials (NEPs) cooled 6 melts of about 123 atoms (starting temperature 2700 to 3300 K) at 6 to 29 K/ps, at the stated density. Of several coolings of each, the amorphous one of lowest energy was annealed by the learned potential PET-MAD. The amorphous ones were 6 from NEP89. VASP, in r²SCAN+rVV10 without spin, then relaxed each glass's atoms at 0 K. Springs hindered gas molecules from forming while it was hot. The density is an input. So fast a quench leaves far more dangling bonds than a real film has, and the composition may really crystallise or unmix.", "cell": "Number 1 of 6. One cell's values scatter about the glass's.", "atoms_in_the_cell": {"H": 34, "N": 16, "Si": 75}, "structure": {"method": "A learned potential's quench, last relaxed in r²SCAN+rVV10 by our DFT code.", "cubic_cell_side_angstrom": 12.594, "positions_angstrom": {"H": [[9.92, 5.2, 8.65], [11.38, 3.89, 10.28], [9.02, 0.43, 11.07], [12.29, 4.98, 8.56], [12.54, 2.49, 12.1], [0.26, 0.75, 7.01], [7.42, 2.31, 12.55], [0.03, 6.3, 10.89], [10.86, 10.67, 7.3], [0.08, 0.96, 2.53], [9.64, 2.67, 7.25], [11.45, 3.27, 3.1], [5.28, 3.02, 6.31], [11.51, 2.73, 5.79], [2.85, 1.95, 10.45], [2.77, 2.52, 7.97], [2.06, 3.97, 12.42], [6.07, 4.42, 10.19], [12.44, 4.66, 1.81], [11.77, 2.04, 8.7], [1.42, 6.36, 9.64], [9.21, 7.65, 0.35], [5.66, 1.94, 9.22], [3.34, 4.95, 9.16], [4.24, 4.5, 12.19], [8.57, 3.22, 10.84], [3.85, 10.55, 8.14], [1.4, 3.36, 7.57], [5.1, 2.28, 11.75], [8.13, 0.01, 9.44], [0.4, 4.75, 5.58], [6.81, 5.09, 8.86], [3.18, 1.8, 0.32], [6.43, 5.69, 6.49]], "N": [[2.85, 3.91, 4.83], [11.28, 12.48, 12.23], [0.66, 1.85, 12.45], [4.18, 4.49, 2.19], [1.4, 11.75, 5.25], [6.56, 5.22, 9.83], [2.05, 2.65, 7.27], [2.61, 0.24, 2.94], [1.14, 11.8, 0.73], [6.72, 9.89, 5.09], [1.89, 2.91, 2.27], [10.97, 4.29, 11.12], [4.1, 11.09, 4.85], [1.09, 1.76, 4.75], [3.64, 1.21, 5.41], [1.75, 5.57, 3.4]], "Si": [[3.97, 5.5, 0.69], [10.49, 0.02, 5.01], [3.95, 11.8, 11.91], [5.34, 1.69, 5.62], [11.08, 5.29, 7.71], [10.35, 6.72, 0.67], [2.76, 4.18, 3.1], [0.43, 10.2, 1.01], [9.86, 8.53, 5.66], [3.33, 9.5, 4.5], [7.61, 8.81, 6.22], [5.73, 3.62, 2.09], [6.2, 12.25, 11.27], [1.72, 5.27, 5.1], [6.2, 0.18, 1.84], [12.04, 0.59, 8.4], [6.88, 9.39, 3.39], [8.99, 1.37, 3.5], [0.63, 5.9, 2.11], [11.15, 7.66, 7.45], [2.01, 2.68, 0.53], [9.01, 10.25, 0.44], [2.13, 8.61, 0.49], [11.13, 10.71, 12.28], [1.16, 9.97, 5.17], [4.82, 9.42, 7.96], [11.5, 7.36, 2.65], [8.54, 12.58, 1.57], [4.27, 7.95, 9.76], [10.28, 12.05, 7.3], [11.19, 6.04, 11.18], [3.63, 9.47, 11.5], [6.01, 1.98, 0.31], [9.97, 3.48, 3.09], [7.31, 10.12, 11.47], [1.36, 1.49, 3.05], [6.16, 0.08, 7.08], [6.27, 6.78, 10.49], [11.5, 9.6, 10.27], [2.45, 2.45, 5.62], [4.3, 8.01, 6.01], [10.4, 3.58, 6.33], [1.01, 12.14, 9.83], [6.55, 1.8, 3.62], [2.99, 12.39, 4.61], [2.72, 11.81, 1.51], [9.27, 4.65, 1.17], [2.75, 6.31, 8.97], [8.83, 10.37, 2.66], [0.37, 0.2, 12.12], [3.1, 0.51, 10.1], [10.5, 10.37, 4.25], [12.38, 9.53, 3.21], [9.82, 0.86, 12.24], [1.84, 6.36, 0.17], [5.5, 10.86, 5.8], [0.23, 0.41, 5.36], [5.9, 6.78, 0.24], [0.72, 8.7, 7.18], [7.19, 9.73, 8.28], [5.27, 0.47, 9.22], [7.43, 7.03, 3.51], [3.28, 9.66, 2.22], [5.65, 9.11, 0.11], [10.25, 7.75, 9.69], [0.91, 9.82, 9.34], [9.73, 6.76, 4.15], [2.35, 6.93, 6.73], [7.97, 8.37, 9.99], [6.35, 6.9, 5.63], [5.45, 10.47, 1.97], [8.09, 11.91, 8.12], [7.15, 5.46, 1.73], [8.95, 4.61, 4.83], [9.67, 3.35, 11.84]]}}, "density": {"method": "It's an input.", "g_per_cm3": 1.97}, "pressure": {"method": "The static pressure at that density, in r²SCAN+rVV10 by our DFT code.", "known_error": "It was within 1.5 GPa of VASP's in 19 films. It depends on the quench, and isn't a prediction of a deposited film's stress.", "gpa": -0.6}, "thermal_conductivity": {"method": "Calculated by the harmonic theory of Allen and Feldman, in r²SCAN+rVV10 without spin, by our plane-wave PAW DFT code. That relaxed the cell's atoms again at its volume, to 0.003 eV/Å, and found its force constants by perturbation theory, at 500 eV and the k-point (¼, ¼, ¼). They were interpolated to 4×4×4 wavevectors. The long-ranged forces of the Born charges are left out in this cell, where the filled and empty levels at that k-point, which may be a defect's, lie within 0.5 eV, and the levels there are smeared by 0.05 eV. A mode's diffusivity sums its couplings to the others by the heat flux, and we gave that sum's delta function a Gaussian's standard deviation of 1.1 meV, which is four spacings of the lower half of the modes. The modes have Bose–Einstein statistics, and the structure is frozen at every temperature. Anharmonicity, the long free paths of sound waves, any electrons' heat and a film's interfaces are left out.", "known_error": "It failed its check, and can read far too low. For 17 films of silicon nitride, silicon and carbon at room temperature, it gave a median 0.7 of the measured value, and 0.4 to 1.0 for eight in ten. It told them apart no better than one constant does. Hydrogenated silicon came out at a third of the measured value, and a bulk diamond-like carbon at under a tenth. Three carbon films read 0.8 to 1.5 at room temperature, and 0.4 to 0.9 at 100 K.", "at_300_k_w_per_m_k": 0.499, "along_x_y_and_z_at_300_k_w_per_m_k": [0.556, 0.481, 0.46], "by_temperature_w_per_m_k": {"100 K": 0.3, "150 K": 0.391, "200 K": 0.444, "250 K": 0.477, "300 K": 0.499, "400 K": 0.523, "500 K": 0.536, "600 K": 0.543}}, "run_times": ["r²SCAN+rVV10 relaxation, perturbation theory and Allen–Feldman sums in our DFT code (125 atoms): 2,715 s on 16 vCPUs (AMD EPYC)."]}